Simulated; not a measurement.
{"formula": "NbC", "space_group": "Fm-3m", "property": "relaxed structure and ground state", "method": {"name": "rVV10", "program": "VASP 6.6.1", "in_general": "The crystal is relaxed with density functional theory in VASP, a plane-wave PAW code, using rVV10, a nonlocal van der Waals functional, with spin. DFT starts from a learned potential's guess (PET-MAD or PET-OMat) where that lies near the starting structure, and from the starting structure too where the guess goes far. A few collinear magnetic orders are tried wherever a moment survives, and the relaxation keeps the starting symmetry unless such an order lowers it. All this is at 0 K, for perfectly ordered crystals, without zero-point energy, spin–orbit coupling or a Hubbard U. VASP gives the energies, forces and stresses, and our own optimiser moves the atoms and the cell, with the stress corrected for the finite cutoff."}, "structure": {"cell": {"a": 4.518}, "sites": [["Nb", "4a", 0, 0, 0], ["C", "4b", 0.5, 0.5, 0.5]], "relaxed_in": "rVV10", "starting_structure": "a measured one from the Crystallography Open Database", "before_relaxation": {"space_group": "Fm-3m", "cell": {"a": 4.469}, "sites": [["Nb", "4a", 0, 0, 0], ["C", "4b", 0.5, 0.5, 0.5]]}}, "values": {"volume_Å3_per_atom": 11.52, "density_g_per_cm3": 7.56, "formation_energy_eV_per_atom": -0.471, "band_gap_eV": 0.0, "magnetic_order": "none"}, "measured": ["Measured at an unlisted temperature: a = 4.469 Å (Wyckoff, Crystal Structures, volume 1, 1963; COD 9008682). The relaxed volume is 3.3% larger."], "notes_on_the_results": {"notes": ["Relaxed NbC: space group Fm-3m, 2 atoms in the primitive cell, 11.52 Å³ per atom, 7.56 g/cm³", "Neighbours: Nb has 6 C at 2.26 Å and 12 Nb at 3.19 Å [NbC₆ octahedron]. C has 6 Nb at 2.26 Å.", "Formation energy: −0.471 eV per atom, from bcc Nb (space group Im-3m) and graphite (space group P6_3/mmc).", "Magnetism: no moments. No lower state came from starting with parallel spins.", "Band gap (rVV10): none, so it is a metal. The density of states at the Fermi level, averaged over about 0.1 eV, is 0.38 per eV per atom."]}, "run_times": {"this_calculation": ["VASP, rVV10 single point, 3 runs (2 atoms, light settings): from 13 s (6×6×6 k-mesh, spin-polarised) to 16 s (12×12×12 k-mesh, spin-polarised) on 16 vCPUs, summing to 42 s.", "The learned potential PET-OMat, finite-difference Hessian to precondition DFT's relaxation, 2 runs (2 atoms): 7 to 9 s each on 4 vCPUs (AMD EPYC).", "VASP, rVV10 relaxation, 2 runs (2 atoms, 3 steps): 35 s (2,000 k-points) and 48 s (17×17×17 k-mesh) on 16 vCPUs (Intel Xeon).", "VASP, rVV10 single point with band energies (2 atoms, 12×12×12 k-mesh, bands at 177 k-points): 21 s on 16 vCPUs (Intel Xeon).", "Together these used 40 vCPU-minutes."]}}